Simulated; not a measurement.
{"material": "P4/nmm CuMnAs(100) on Fm-3m NiSi₂(111)", "family": "joints between two conductors", "design": {"substrate": "NiSi2", "film": "CuMnAs", "fit": 1}, "method": "One abrupt interface between two stoichiometric slabs in vacuum, at 0 K, with the film strained to the substrate. Indices are on the axes of each space group's standard setting. Each crystal was relaxed beforehand in r²SCAN+rVV10 in VASP. The learned potential PET-MAD ranked its faces and endings, and with D3 chose the arrangement, and but for magnetic metals and some other magnets set the film's thinning and inner displacements and each slab's far face, which DFT holds as they are. r²SCAN+rVV10 in our DFT code (PAW, 480 eV, dipole correction) relaxed up to 6 Å on each side of the interface, and the same atoms of each slab alone, for up to three pairs of endings. The values are those of the pair with the highest work of separation less the cost of its two cuts, which is the potential's less what the bare slabs gain in DFT.", "check_against_measurements": {"summary": "The works were compared with published values for 30 pairs. The 6 pairs of solid elements, whose values rest on estimated surface energies, were 0.27 J/m² off (root mean square), but the 24 of a metal on a carbide, nitride or boride, mostly measured as liquid drops and then raised by 28% (the median by which the solid metals' calculated surface energies exceed their liquids' measured surface tensions), were 1.3 J/m² too high on average, and their differences hardly beat predicting none (1.15 against 1.26 J/m²). The work functions of 41 faces, nearly all of elements, were 0.31 eV off, and 0.11 eV too low on average. Works between other compounds, and the distance, are unchecked. About a fifth of the library was added after this comparison: most of its magnets, ordered alloys and semimetals, every crystal of over 24 atoms, and those with Pr, Nd or a noble gas.", "properties": {"work of separation": {"bar": "missed, with an error in a change of 1.18 J/m², against a bar of 0.45 and 1.44 for predicting no change", "least_change_taken_as_resolved": "1.45 J/m²"}, "contact potential": {"bar": "missed, with an error in a change of 0.41 eV, against a bar of 0.30 and 0.82 for predicting no change", "least_change_taken_as_resolved": "0.45 eV"}}}, "warnings": ["r²SCAN often makes a magnetic metal's moments too large, as it may CuMnAs's.", "Nothing tests how far the two crystals would react in time, or whether this interface could be grown. Other faces, endings or oxygen contents can give very different values."], "substrate": {"formula": "NiSi2", "space_group": "Fm-3m", "lattice_lengths_A": [5.375, 5.375, 5.375], "face": "(111)", "cells_in_the_ending": 1, "outer_planes_before_relaxing": "Si, Ni at 0.8 Å, Si at 1.6 Å", "on_the_relaxed_bare_face": "each element's outermost atom lies at a depth of 0.0 Å for Si and 0.7 Å for Ni", "bare_work_function_eV": 4.65}, "film": {"formula": "CuMnAs", "space_group": "P4/nmm", "lattice_lengths_A": [3.777, 3.777, 6.269], "face": "(100)", "cells_in_the_ending": 1, "outer_planes_before_relaxing": "CuMnAs, CuMnAs at 1.9 Å", "on_the_relaxed_bare_face": "each element's outermost atom lies at a depth of 0.0 Å for As, 0.4 Å for Cu and 0.4 Å for Mn", "space_group_note": "The group is that without the spins. The cell was relaxed in a magnetic order of lower symmetry.", "note": "The lattice lengths are the unstrained crystal's, and the bare levels the strained film's.", "bare_work_function_eV": 4.1}, "fit": "1 cell of CuMnAs(100) on 2 of NiSi₂(111), with [010] along [10-1], in 25.0 Å² and 45 atoms; the film is strained by +5.0% and +0.6% in the plane and −3.1% along its normal", "values": {"work_of_separation_J_per_m2": 2.31, "shortest_distance_across_A": 2.33, "contact_potential_eV": -0.55}, "standard_errors": {}, "definitions": {"work_of_separation_J_per_m2": "The energy to part the interface into two relaxed slabs, with the film still strained.", "shortest_distance_across_A": "The shortest distance between an atom of the substrate and one of the film.", "contact_potential_eV": "The film's work function less the substrate's, on the bare faces that join."}, "search": ["the learned potential PET-MAD, with D3's dispersion, relaxed 32 placings, and has a work of separation of 3.08 J/m² for this one", "NiSi₂ ends, before relaxing and in one cell of its face, in Si, Ni at 0.8 Å, Si at 1.6 Å", "CuMnAs ends, before relaxing and in one cell of its face, in CuMnAs, CuMnAs at 1.9 Å", "the potential has no spin, and was given Ti in place of Mn", "in the search, magnetic CuMnAs kept its bulk's structure throughout"], "other_endings": [], "bonding": "shortest distance across 2.33 Å (As–Si, the film's atom first); contacts within 1.17 times their covalent radii and 0.7 Å of both atoms' shortest: As–Si 4.0 per nm² at 2.33 Å, Cu–Si 4.0 per nm² at 2.36 Å, Mn–Ni 4.0 per nm² at 2.70 Å, Mn–Si 8.0 per nm² at 2.71–2.72 Å, Cu–Ni 4.0 per nm² at 2.73 Å", "magnetism": ["bulk CuMnAs is antiferromagnetic, with 4.0 µB on Mn, which came lowest from 8 collinear starts in VASP's r²SCAN before it was relaxed, by 18 meV for each magnetic atom; longer and non-collinear orders weren't tried, and the real crystal's may differ", "in our DFT code's spheres, which differ from VASP's, its magnetic atoms nearest the interface have 4.0 µB on Mn, against 4.0 µB on Mn at the bare face; inside the slab they have 4.0 µB on Mn", "CuMnAs's cells are counted as magnetic ones, and its slab's moments needn't cancel", "with spins started as in the bulk, the joined cell has −4.7 µB, and its parts −5.2"], "moments_of_the_structures_atoms_bohr_magnetons": [-0.0, -0.01, -0.0, 0.0, 0.0, 0.0, 0.0, 0.01, 0.01, 0.0, 0.03, 0.01, -0.0, -0.0, -0.0, 0.0, 0.0, 0.0, -0.0, 0.01, 0.0, -0.01, -0.01, 0.05, -4.23, -0.01, -0.07, 3.96, -0.01, -0.0, -4.02, -0.0, -0.02, 4.03, -0.0, 0.0, -4.02, 0.01, -0.0, 3.91, -0.01, 0.01, -4.0, -0.01, -0.01], "structure": {"cell_A": [[3.8, 0.0, 0.0], [0.0, 6.582, 0.0], [0.0, 0.0, 38.4]], "symbols": "Si Ni Si Si Ni Si Si Ni Si Si Ni Si Si Ni Si Si Ni Si Si Ni Si Si Ni Si Mn Cu As Mn Cu As Mn Cu As Mn Cu As Mn Cu As Mn Cu As Mn Cu As", "substrate_atoms": 24, "positions_from_the_learned_potential_A": [[3.8, 2.2, 7.3], [3.8, 0.0, 8.06], [1.9, 1.1, 8.78], [3.8, 0.0, 10.35], [1.9, 1.1, 11.14], [3.8, 2.2, 11.89], [1.9, 1.1, 13.45], [3.8, 2.2, 14.22], [3.8, 6.57, 14.95], [3.8, 2.21, 16.57], [0.0, 6.55, 17.19], [1.9, 1.08, 17.85], [1.9, 5.49, 7.3], [1.9, 3.3, 8.06], [3.8, 4.39, 8.78], [1.9, 3.29, 10.35], [3.8, 4.39, 11.14], [1.9, 5.49, 11.89], [3.8, 4.39, 13.45], [1.9, 5.48, 14.19], [1.9, 3.3, 15.0], [1.9, 5.45, 16.55], [1.9, 3.31, 17.32], [3.8, 4.37, 18.24], [1.9, 3.58, 31.1], [0.0, 5.82, 31.1], [1.9, 0.97, 31.1], [0.0, 1.47, 29.27], [1.9, 5.82, 29.27], [0.0, 4.08, 29.27], [1.9, 3.58, 27.44], [0.0, 5.82, 27.44], [1.9, 0.97, 27.44], [0.0, 1.47, 25.61], [1.9, 5.82, 25.61], [0.0, 4.08, 25.61], [1.9, 3.58, 23.78], [0.0, 5.82, 23.78], [1.9, 0.97, 23.78], [0.0, 1.47, 21.95], [1.9, 5.82, 21.95], [0.0, 4.08, 21.95], [1.9, 3.58, 20.12], [0.0, 5.82, 20.12], [1.9, 0.97, 20.12]], "relaxed_positions_A": [[3.8, 2.2, 7.3], [3.8, 0.0, 8.06], [1.9, 1.1, 8.78], [3.8, 0.0, 10.35], [1.9, 1.1, 11.14], [3.8, 2.2, 11.89], [1.9, 1.09, 13.47], [3.8, 2.18, 14.25], [3.8, 6.56, 15.0], [3.8, 2.19, 16.61], [-0.0, 6.53, 17.27], [1.9, 1.05, 17.97], [1.9, 5.49, 7.3], [1.9, 3.3, 8.06], [3.8, 4.39, 8.78], [1.9, 3.29, 10.35], [3.8, 4.39, 11.14], [1.9, 5.49, 11.89], [3.8, 4.37, 13.46], [1.9, 5.47, 14.21], [1.9, 3.29, 15.03], [1.9, 5.44, 16.57], [1.9, 3.28, 17.32], [3.8, 4.35, 18.17], [1.9, 3.59, 31.06], [0.0, 5.83, 31.06], [1.9, 0.98, 31.06], [0.0, 1.48, 29.23], [1.9, 5.83, 29.23], [0.0, 4.09, 29.23], [1.9, 3.59, 27.4], [0.0, 5.83, 27.4], [1.9, 0.98, 27.4], [0.0, 1.48, 25.57], [1.9, 5.83, 25.57], [0.0, 4.09, 25.57], [1.9, 3.56, 23.73], [0.0, 5.86, 23.71], [1.9, 0.98, 23.74], [0.0, 1.58, 21.93], [1.9, 5.76, 21.87], [0.0, 4.13, 21.86], [1.9, 3.67, 19.99], [0.0, 5.94, 19.93], [1.9, 1.06, 20.3]], "largest_force_eV_per_A": 0.058}, "run_times": ["structure search with the learned potential PET-MAD and D3 (45 atoms): 84 s on 16 vCPUs (AMD EPYC).", "r²SCAN+rVV10 relaxation of a slab in our DFT code, 3 runs (21 to 45 atoms): 26 to 387 s each on 16 vCPUs (AMD EPYC, Intel Xeon).", "r²SCAN+rVV10 single point of a slab in our DFT code, 3 runs (21 to 45 atoms): 13 to 147 s each on 16 vCPUs (AMD EPYC)."]}